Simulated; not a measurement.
{"formula": "ZrSiO4", "space_group": "I4_1/amd", "property": "a dopant's or impurity's charge states, levels and formation energy", "of": {"defect": "La on Zr's site"}, "series": ["Guests on Zr's site in ZrSiO4 (I4_1/amd)", "La on Zr's site in different crystals"], "results": {"r²SCAN": {"method": {"name": "r²SCAN supercell at one k-point, searched from several starting structures in PBEsol, corrected for its size, and set against HSE06's band edges, with the energies of the states that are stable or nearly so from a larger supercell of 252 atoms", "program": "VASP 6.6.1 for the supercells and the alignment of the band edges, and our DFT code for the host's permittivities, gap in HSE06 and competing phases, with our own scripts for the search, the relaxations and the size correction", "known_error": "As it's run here, 23 levels of single acceptors were 0.20 eV from measured ones on average, or 48% of their mean depth, and mostly too deep. It gave no value for 1 more, which may be the harder ones. The tests of the method as it's run here weren't blind: the calculation, and our rules for which values count, were refined after results on those cases had been seen, though nothing was fitted to them. With earlier builds and no larger supercell, a blind test missed our pass mark on 15 acceptors, whose depths were 0.20 eV from measured ones on average (75% of the mean depth), and mostly too large. Localised holes have come out as much as 0.8 eV too deep, which for Zn in Ga₂O₃ was 108% of the measured depth. Formation energies were checked only for 8 interstitial 3d metals in Si, and were 0.43 eV (16%) from measured ones on average, and mostly too low.", "formation_energies": "They are VASP's, all raised by 0.05 eV, which is our DFT code's difference from it on single points at a charge of −1, each with its own elements. That is because VASP's PAW files here are lighter."}, "values": {"host_band_gap_in_HSE06_eV": 6.45, "stable_charges": [0, -1], "further_charges_may_be_stable": true, "transition_levels": [{"charges": "0/-1", "rests_on": "the carrier's orbital in the distorted cell without it, which avoids self-interaction", "above_valence_band_eV": 0.79, "below_conduction_band_eV": 5.66, "kind": "hole localised at the defect"}], "formation_energy_with_fermi_level_at_valence_band_top_eV": {"+1": 3.52, "0": 3.48, "-1": 4.27}, "formation_energy_with_fermi_level_in_mid_gap_eV": 1.05, "growth_for_these_energies": {"favours_the_defect": "most", "chemical_potentials_from_elements_at_0_K_eV": {"La": -8.22, "Zr": -9.04}, "in_equilibrium_with": ["O₂ gas at 1000 K and 1 bar", "solid La₂Si₂O₇ from the Materials Project"]}, "unpaired_electrons": {"0": 1, "-1": 0}, "capture_of_a_carrier": {"charge_before": 0, "captures": "electron", "zero_phonon_line_eV": 5.66, "relaxation_energy_eV": 1.07, "mean_phonon_energy_meV": 72, "huang_rhys_factor": 14.8, "classical_barrier_to_nonradiative_capture_eV": 4.91, "emission_peak_if_radiative_eV": 4.59, "emission_width_at_300_K_eV": 0.7}}, "bader_charges": {"method": "Bader's partition of r²SCAN's density in our DFT code, on VASP's structures and spins, in units of e. They are usually much smaller than formal charges.", "by_the_cell's_charge": {"−1": {"guest": 2.22, "atom_that_it_replaces": 2.77, "nearest_neighbours": [{"element": "O", "count": 8, "mean_charge": -1.54, "in_the_perfect_crystal": -1.52}]}}}, "second_code": {"method": "Our DFT code repeated the stable states in r²SCAN as single points on VASP's structures and spins, with its own PAW files and its own energies of the elements. It then searched each for a lower electronic state, with the spin free and the atoms held. The structures, the band edges, any change in a larger supercell and any hydrogen-like estimate are taken from the first calculation, so those aren't checked. For a localised carrier only the closed shell at its structure was repeated, since its energy is taken from that.", "levels_above_valence_band": {"(0/−1)": {"VASP_eV": 0.79, "dft_eV": 0.8, "difference_as_percent_of_the_gap": 0.1}}, "formation_energy_from_the_elements_in_mid_gap": {"VASP_eV": 1.83, "dft_eV": 1.88, "difference_as_percent": 2.7}, "search_by_charge": {"−1": "It found no state more than 0.05 eV lower."}}}, "HSE06": {"method": {"name": "HSE06 supercell at one k-point, with the atoms relaxed from where r²SCAN left them after a search in PBEsol, and corrected for its size, with r²SCAN's changes of energy in a larger supercell of 252 atoms", "program": "Our DFT code, after the semilocal runs in VASP 6.6.1, with our own scripts for the search, the relaxations and the size correction", "known_error": "As it's run here, 22 levels of single acceptors were 0.12 eV from measured ones on average, or 29% of their mean depth. It gave no value for 2 more, which may be the harder ones. The tests of the method as it's run here weren't blind: the calculation, and our rules for which values count, were refined after results on those cases had been seen, though nothing was fitted to them. It usually binds a localised hole less deeply than the study in r²SCAN does."}, "values": {"host_band_gap_eV": 6.46, "stable_charges": [1, -1], "further_charges_may_be_stable": true, "transition_levels": [{"charges": "+1/-1", "above_valence_band_eV": 0.48, "below_conduction_band_eV": 5.98}]}}, "DD-RSH-CAM": {"method": {"name": "DD-RSH-CAM supercell at one k-point, with the atoms relaxed from where r²SCAN left them after a search in PBEsol, and corrected for its size, with r²SCAN's changes of energy in a larger supercell of 252 atoms", "program": "Our DFT code, after the semilocal runs in VASP 6.6.1, with our own scripts for the search, the relaxations and the size correction", "known_error": "As it's run here, 20 levels of single acceptors were 0.53 eV from measured ones on average, or 122% of their mean depth, and mostly too deep. We count that as a miss. It gave no value for 4 more, which may be the harder ones. The tests of the method as it's run here weren't blind: the calculation, and our rules for which values count, were refined after results on those cases had been seen, though nothing was fitted to them. Localised holes have come out over 1 eV too deep, which for Li in MgO is over 150% of the measured depth."}, "values": {"host_band_gap_eV": 8.0, "stable_charges": [1, -1], "further_charges_may_be_stable": true, "transition_levels": [{"charges": "+1/-1", "above_valence_band_eV": 1.46, "below_conduction_band_eV": 6.54}]}}}, "agreement": "The functionals r²SCAN, HSE06 and DD-RSH-CAM agree that this defect can turn negative (an acceptor level), but not on whether it can also turn positive (a donor level): in r²SCAN it is stable at a charge of 0 and −1; in HSE06 and DD-RSH-CAM at +1 and −1. A level counts here however deep it is, and needn't dope the crystal. Further charges may be stable in each. The one level that can be compared is (+1/−1): HSE06 and DD-RSH-CAM put it 7% and 18% of the way up their gaps, and differ by 11% of the gap. These results aren't independent: the hybrids start from r²SCAN's structures and spins, or from each other's, and try no other charge, and r²SCAN takes HSE06's band edges.", "formation_energy_from_the_elements_in_mid_gap": {"about": "The guest comes from its element at 0 K, and any atom that it replaces returns to its own, so no compound limits their chemical potentials. The Fermi level is in the middle of HSE06's gap, and each method has its own lowest charge there. The elements have r²SCAN's structures and magnetic orders in each method, but for weak moments and moves worth under 0.05 eV, and any change that r²SCAN found in a larger supercell is added in each. Unless it's noted otherwise, the r²SCAN and rev-vdW-DF2 values are VASP's, shifted by our DFT code's difference from it on single points in r²SCAN. The HSE06 value comes from the same code and supercells as its levels, with no dispersion forces. The rev-vdW-DF2 value comes from single points in VASP on r²SCAN's structures and spins, at each charge within 0.5 eV of the lowest in r²SCAN. HSE06's and rev-vdW-DF2's formation energies haven't been checked against measurements. HSE06's value rests on elemental La and Zr, and a hybrid is poorly suited to a metal with partly filled d bands.", "r²SCAN": {"program": "VASP, shifted towards our DFT code", "charge": -1, "energy_eV": 1.88}, "HSE06": {"program": "our DFT code", "charge": -1, "energy_eV": 1.66, "by_charge_with_fermi_level_at_valence_band_top_eV": {"+1": 3.94, "−1": 4.89}}, "rev-vdW-DF2": {"program": "VASP, shifted towards our DFT code", "charge": -1, "energy_eV": 1.85}, "agreement": {"on_the_sign": "they agree", "spread_eV": 0.22, "spread_as_percent_of_the_mean_size": 12}}, "explaining_quantities": {"about": "These are for the first supercell, and the charges that came out stable, except those whose energy is only an estimate. Each functional relaxes from the last one's structure, and stops once it's predicted to gain under 8 meV more (16 in r²SCAN, after its first step), so distances may be a few hundredths of an Å off its own minimum, or still the last one's. One k-point can split bonds that should be equal, by as much as 6% for a soft centre in a narrow gap, and so a splitting of that size doesn't show a real distortion. A guest's move off its site may be false too. Orbitals are Kohn–Sham ones at the supercell's one k-point, which misses the band edges, and count from that functional's own valence-band top with no correction for the cell's charge, so they aren't transition levels. The nearest atoms needn't all be bonded.", "host_band_edges_on_r²SCAN's_structure_with_the_mean_potentials_aligned": {"r²SCAN": {"valence_band_top_eV": 0.0, "conduction_band_bottom_eV": 5.23}, "HSE06": {"valence_band_top_eV": -0.82, "conduction_band_bottom_eV": 5.63}}, "host_static_permittivity_in_r²SCAN_principal_values": [11.9, 12.6, 12.6], "r²SCAN": {"moments_and_shares": "within VASP's atomic spheres", "nearest_atoms_of_the_replaced_atom_Å": {"O": [2.13, 2.13, 2.13, 2.13, 2.28, 2.28, 2.28, 2.28]}, "by_charge": {"0": {"nearest_atoms_Å": {"O": [2.29, 2.29, 2.3, 2.31, 2.44, 2.44, 2.45, 2.59]}, "guest_off_its_site_Å": 0.03, "largest_move_of_a_host_atom_Å": 0.34, "percent_of_the_trapped_carrier_on_the_guest": 3}, "-1": {"no_atom_moved_in_this_functional": true, "nearest_atoms_Å": {"O": [2.3, 2.3, 2.3, 2.3, 2.47, 2.47, 2.47, 2.47]}, "guest_off_its_site_Å": 0.0, "largest_move_of_a_host_atom_Å": 0.2, "the_cell's_moment_μB": 0, "highest_filled_orbital": {"eV": 0.03, "percent_on_the_guest": 4}, "lowest_empty_orbital": {"eV": 5.24, "percent_on_the_guest": 0}}}}, "HSE06": {"moments_and_shares": "Hirshfeld's and Voronoi's, in our DFT code", "nearest_atoms_of_the_replaced_atom_Å": {"O": [2.14, 2.14, 2.14, 2.14, 2.27, 2.27, 2.27, 2.27]}, "by_charge": {"+1": {"nearest_atoms_Å": {"O": [2.28, 2.3, 2.31, 2.43, 2.45, 2.46, 2.46, 2.53]}, "guest_off_its_site_Å": 0.02, "largest_move_of_a_host_atom_Å": 0.81, "the_cell's_moment_μB": 0, "highest_filled_orbital": {"eV": 0.11, "percent_on_the_guest": 3}, "lowest_empty_orbital": {"eV": 4.98, "percent_on_the_guest": 2}}, "-1": {"nearest_atoms_Å": {"O": [2.31, 2.31, 2.31, 2.32, 2.46, 2.47, 2.47, 2.47]}, "guest_off_its_site_Å": 0.0, "largest_move_of_a_host_atom_Å": 0.2, "the_cell's_moment_μB": 0, "highest_filled_orbital": {"eV": 0.03, "percent_on_the_guest": 3}, "lowest_empty_orbital": {"eV": 6.44, "percent_on_the_guest": 0}}}}, "DD-RSH-CAM": {"moments_and_shares": "Hirshfeld's and Voronoi's, in our DFT code", "nearest_atoms_of_the_replaced_atom_Å": {"O": [2.14, 2.14, 2.14, 2.14, 2.27, 2.27, 2.27, 2.27]}, "by_charge": {"+1": {"nearest_atoms_Å": {"O": [2.28, 2.32, 2.33, 2.43, 2.44, 2.45, 2.48, 2.55]}, "guest_off_its_site_Å": 0.02, "largest_move_of_a_host_atom_Å": 0.78, "the_cell's_moment_μB": 0, "highest_filled_orbital": {"eV": 0.14, "percent_on_the_guest": 3}, "lowest_empty_orbital": {"eV": 6.91, "percent_on_the_guest": 2}}, "-1": {"nearest_atoms_Å": {"O": [2.32, 2.33, 2.33, 2.33, 2.46, 2.46, 2.46, 2.46]}, "guest_off_its_site_Å": 0.0, "largest_move_of_a_host_atom_Å": 0.2, "the_cell's_moment_μB": 0, "highest_filled_orbital": {"eV": 0.04, "percent_on_the_guest": 3}, "lowest_empty_orbital": {"eV": 7.96, "percent_on_the_guest": 0}}}}}, "structure": {"host": {"relaxed_in": "r²SCAN", "relaxed_by": "our DFT code", "origin_choice": 2, "cell": {"a": 6.623, "c": 5.988}, "sites": [["Zr", "4a", 0, 0.75, 0.125], ["Si", "4b", 0, 0.25, 0.375], ["O", "16h", 0, 0.066, 0.1958]], "starting_structure": "a measured one from the Crystallography Open Database"}, "defect_in_r²SCAN": {"supercell_vectors_Å": [[6.623, -6.623, 5.988], [6.623, 6.623, 5.988], [-6.623, -6.623, 5.988]], "the_16_nearest_atoms_from_the_guest_by_charge_Å": {"0": [["O", -0.03, -2.26, 0.38], ["O", 2.25, 0.0, -0.41], ["O", -0.04, 2.27, 0.35], ["O", -2.27, 0.0, -0.41], ["O", 1.28, -0.01, 2.08], ["O", -0.03, -1.26, -2.09], ["O", -1.31, -0.03, 2.07], ["O", 0.11, 1.33, -2.22], ["Si", -0.02, -0.02, 3.04], ["Si", 0.01, -0.05, -3.13], ["Zr", 3.31, -0.01, 1.49], ["Zr", -3.34, -0.01, 1.49], ["Zr", -0.03, -3.33, -1.51], ["Si", -0.03, 3.39, 1.5], ["Si", -0.02, -3.4, 1.5], ["Zr", -0.04, 3.41, -1.48]], "-1": [["O", 0.0, 2.26, 0.39], ["O", -2.26, 0.0, -0.39], ["O", 2.26, 0.0, -0.39], ["O", 0.0, -2.27, 0.39], ["O", 0.0, 1.3, -2.1], ["O", -1.3, 0.0, 2.1], ["O", 1.3, 0.0, 2.1], ["O", 0.0, -1.3, -2.1], ["Si", 0.0, 0.0, 3.06], ["Si", 0.0, 0.0, -3.06], ["Zr", 0.0, 3.32, -1.51], ["Zr", 3.32, 0.0, 1.51], ["Zr", -3.32, 0.0, 1.51], ["Zr", 0.0, -3.32, -1.51], ["Si", 0.0, 3.4, 1.51], ["Si", 3.4, 0.0, -1.52]]}}}, "notes": {"on all the methods": ["Charges from +1 to −1 were calculated, in a supercell of 96 atoms whose images lie 11.1 Å apart. There, at one mean-value k-point, away from Γ, VASP relaxed 42 defect structures with PBEsol, and then, with r²SCAN, the best at each charge that the defect held. A relaxation stops, often at its first step in the second functional, once it is predicted to gain under 4 meV more in the first or 8 meV in the second (16 after its first step), and that gain is counted. One that runs out of steps may have up to 50 meV left. The size correction (after Kumagai and Oba) uses a static permittivity of 11.9 to 12.6 by axis. Of the structures in PBEsol, 16 began from random distortions, at charges of +1 and −1, and twelve of these came to no usable end. Where PBEsol left other forms near the best there, the lowest few were relaxed in r²SCAN too. Last, at +1, eleven in PBEsol began with two of the host's O atoms joined, which led to a lower state at a charge of +1. That stage, with its finds carried to nearby charges, lowered the first supercell's own state by 0.24 eV at +1.", "Only the nearest neighbours are listed, so longer bonds may be left out.", "Every value leaves out spin–orbit coupling, which in r²SCAN hardly changes the host's gap.", "The host was relaxed with its symmetry kept. On a coarser k-mesh that both codes took, VASP's gap with the supercell's PAW files differs from our DFT code's in HSE06 by +0.007 eV (+0.1%), and in DD-RSH-CAM by +0.024 eV (+0.3%).", "DD-RSH-CAM's share of exact exchange comes from the electronic permittivity in r²SCAN, and wasn't made self-consistent. Fitted to the screening in the random-phase approximation on r²SCAN's bands, its inverse range is 1.47 Å⁻¹.", "The search can still miss a lower structure. In 91 settled defects of a random sample, twelve further random starting structures at each charge that they held lowered the least energy at some Fermi level by over 0.1 eV in 11, in r²SCAN's first supercell. The median of those falls was 0.4 eV (17% of the gap), and the largest 1.9 eV. Counting unstable charges too, 27 of 424 states fell by over 0.1 eV. This record's values include no such further random structures.", "At a charge of +1, the search's last stage replaced its earlier state, for a gain of under 0.5 eV. That earlier state could still be the lower in a larger supercell or a hybrid.", "To scale any error here, 0.1 eV is 1.6% of this crystal's gap in HSE06. The tests and other runs of ours that the methods' notes cite mostly used earlier builds of the programs."], "on r²SCAN": ["Aligned by the mean electrostatic potential, HSE06's valence-band top lies 0.82 eV below r²SCAN's, and its conduction-band bottom 0.40 eV above r²SCAN's, whose gap is 5.23 eV with the supercell's settings. Unless it is said below, a deep level stays put while those edges move, so its depth changes by that edge's shift.", "With r²SCAN, VASP also relaxed the states that are stable or nearly so in a larger supercell, of 252 atoms whose images lie 14.5 Å apart, and corrected them likewise. That changed their energies by −0.11 eV at +1, −0.12 eV at 0 with the hole trapped and −0.08 eV at −1. The results include those changes, while the structures and the relaxation that follows a capture are the first cell's. Any other charge takes the change of the nearest one that was repeated without a trapped carrier. Counting from the valence-band top, the first cell alone gave (0/−1) at 0.75 eV.", "At the level (0/−1) the hole is localised on a pair of O that were 2.74 Å apart. Its energy is taken from the orbital that it empties, in the distorted cell with that orbital filled, since r²SCAN would spread it out, and moves with the valence-band top from r²SCAN to HSE06. It isn't known whether the defect can turn positive, since no starting structure put a second hole into the first one's distortion.", "At a charge of −1, it has 8 O at 2.30 to 2.47 Å, where Zr had 8 O at 2.14 to 2.27 Å. At a charge of 0 the defect has the localised hole. It is shared by two O, which close from 2.74 to 2.44 Å and hold 50% and 28% of its orbital.", "At a charge of +1 it or the atoms near it can rearrange, but the best such structure that was found misses being stable by 0.04 eV where it comes nearest: it has 8 O at 2.27 to 2.52 Å, where Zr had 8 O at 2.14 to 2.27 Å, and 2 O atoms have moved 0.7 to 0.8 Å off their sites, and two O have formed a bond of 1.50 Å.", "At a charge of 0 the defect can capture an electron from the conduction-band bottom, which frees 5.66 eV. The atoms then move, by 1.9 amu^½ Å in mass-weighted distance, and give 1.07 eV to phonons, so the emission peaks at 4.59 eV. Of that relaxation, 0.33 eV is the correction for the cell's size, mostly for the ions' polarisation beyond it. The motion and its forces are only those within the cell. By the forces that set off that motion, the phonons' mean energy is 72 meV, and so the Huang–Rhys factor is 15. That makes the band 0.66 eV wide at half its height in the cold, and 0.70 eV at 300 K. The two states' parabolas cross 4.9 eV up, which is the classical barrier to capture without light. Any error in HSE06's gap passes into these energies. Stiff modes rule the phonons' mean energy, so the Huang–Rhys factor is a lower bound. The electron is taken from its band's edge, though by this method it first traps itself in this crystal, by 0.57 eV, which would lower the zero-phonon line by as much. In our tests of an earlier version of this method in GaN, emission peaks were 0.15 to 0.9 eV too low, or 4 to 26% of its gap.", "Where La has a partly filled d or f shell, its levels are less sure, since r²SCAN misplaces such a shell.", "By this method a hole also traps itself in the perfect crystal, by 0.32 eV, so no more than the rest of its depth binds it to the defect.", "O₂ is taken as no richer than at 1000 K and 1 bar, and all else is at 0 K. With the Fermi level less than 2.17 eV below the conduction-band bottom its energy is below zero, so it would form until it had pushed the Fermi level back.", "HSE06 often makes so wide a gap too narrow, by a few tenths of an eV or, in the widest, by over 2 eV, so levels may lie further from one edge or both than is given, and one just inside the true gap may be missed. The edges' error also passes into the formation energies of charged states, and of those with a shallow or localised carrier.", "The chemical potentials rest on energies at 0 K in r²SCAN, by our DFT code, of the elements, the host and any competing phases, each relaxed within its symmetry and searched for lower magnetic states in small cells. Those phases were picked from lists of known and predicted crystals by earlier calculations and learned potentials' estimates, so one may have been missed. Unmeasured cells that seem to be only the host with a little of the guest weren't counted.", "The formation energy depends only on the difference between the two chemical potentials, and other pairs may give the same."], "on HSE06": ["Our DFT code then relaxed the perfect cell and three of the defect's structures in HSE06, on the same lattice. The perfect cell's atoms moved by up to 0.01 Å, which gained 0.01 eV, and the defect's structures were given the same moves beforehand. The valence-band top and the gap of 6.46 eV are HSE06's by our DFT code for the crystal's own cell, whose atoms were relaxed likewise, but on a k-mesh and with its symmetry kept. That widened the gap by 0.01 eV.", "At each structure's end our DFT code searched for a lower electronic state, with the net spin free. The atoms were held in that search, so it can miss a state that is lower only once they have moved. For the states that count it found none more than 0.03 eV lower.", "With r²SCAN, VASP also relaxed the states that are stable or nearly so in a larger supercell, of 252 atoms whose images lie 14.5 Å apart, and corrected them likewise. That changed their energies by −0.11 eV at +1, −0.12 eV at 0 and −0.08 eV at −1. HSE06 wasn't run in that cell, and its energies at those charges are given the same changes. Any other charge takes the change of the nearest one that was repeated without a trapped carrier. Where its own hole is spread and not trapped, that state takes the change of the one without it.", "As the Fermi level rises through the gap, the defect's charge goes from +1 to −1. (+1/−1) lies 0.48 eV above the valence-band top and 5.98 eV below the conduction-band bottom. It takes more than one electron at once (negative U), and there the charge 0 lies 0.13 eV higher.", "Counting from the valence-band top, the study from r²SCAN's energies, in HSE06's gap of 6.45 eV on r²SCAN's structure, has (0/−1) at 0.79 eV. That study's energy at a charge of 0 isn't plain r²SCAN's, whose self-interaction tends to spread a carrier. The trapped hole's energy is taken from its orbital, as calculated in the same structure without that carrier.", "At a charge of −1, it has 8 O at 2.31 to 2.47 Å, where Zr had 8 O at 2.14 to 2.27 Å. At a charge of +1, it has 8 O at 2.28 to 2.53 Å, where Zr had 8 O at 2.14 to 2.27 Å, and 2 O atoms have moved 0.7 to 0.8 Å off their sites, and two O have formed a bond of 1.44 Å.", "The defect's own relaxation in HSE06 gained 0.06 eV at +1, 0.00 eV at 0 and 0.01 eV at −1. With self-interaction taken out, the study in r²SCAN traps a hole 0.79 eV from the valence-band top, at a charge of 0. Methods can differ by half an eV or more on such a carrier, even on one structure.", "The following capture's numbers are only for information, and aren't settled, since one of its two states isn't counted as stable. At a charge of 0 the defect can capture an electron from the conduction-band bottom, which frees 6.12 eV. The atoms then move, by 1.9 amu^½ Å in mass-weighted distance, and give 1.10 eV to phonons, so the emission peaks at 5.02 eV. Of that relaxation, 0.31 eV is the correction for the cell's size, mostly for the ions' polarisation beyond it. The motion and its forces are only those within the cell. By the forces that set off that motion, the phonons' mean energy is 73 meV, and so the Huang–Rhys factor is 15. That makes the band 0.67 eV wide at half its height in the cold, and 0.71 eV at 300 K. The two states' parabolas cross 5.7 eV up, which is the classical barrier to capture without light. Any error in HSE06's gap passes into these energies. This capture is at the level (0/−1), 0.34 eV above the valence-band top and 6.12 eV below the conduction-band bottom. That isn't among the levels above, since the state at a charge of 0 misses being stable by 0.13 eV where it comes nearest. In that state, with one unpaired electron and 77% of the atoms' spin on two O, it has 8 O at 2.30 to 2.59 Å, where Zr had 8 O at 2.14 to 2.27 Å.", "Where La has a partly filled d or f shell, its levels are less sure, since its starting structures and spins come from semilocal functionals, and a hybrid too can misplace such a shell.", "No starting structure put a second hole into the first one's distortion, so a state with two may lie lower than any here, which would deepen its level or add one.", "HSE06 often makes so wide a gap too narrow, by a few tenths of an eV or, in the widest, by over 2 eV, so levels may lie further from one edge or both than is given, and one just inside the true gap may be missed.", "This La has no valence electron left to give once the defect's charge is −1, so at +1 the further holes are on the host's atoms."], "on DD-RSH-CAM": ["Our DFT code then relaxed the perfect cell and three of the defect's structures in DD-RSH-CAM, on the same lattice. The perfect cell's atoms moved by up to 0.01 Å, which gained 0.12 eV, and the defect's structures were given the same moves beforehand. The valence-band top and the gap of 8.00 eV are DD-RSH-CAM's by our DFT code for the crystal's own cell, whose atoms were relaxed likewise, but on a k-mesh and with its symmetry kept. That narrowed the gap by 0.01 eV. DD-RSH-CAM's share of exact exchange falls from 100% at short range to 26% at long range, which is the inverse of the crystal's electronic permittivity, and is half way between at 0.3 Å. Where a band edge is made of d levels whose shell isn't full, DD-RSH-CAM's gap can be far too wide: by 1 to 3 eV in the monoxides from MnO to NiO (Liu et al., 2020, J. Phys.: Condens. Matter 32, 015502). In our tests it is 0.7 eV too wide in TiO₂, whose shell is empty, and in LiCoO₂, whose cobalt has no moment, it is 6.5 eV where HSE06 gives 4.2.", "At each structure's end our DFT code searched for a lower electronic state, with the net spin free. The atoms were held in that search, so it can miss a state that is lower only once they have moved. For the states that count it found none more than 0.03 eV lower.", "With r²SCAN, VASP also relaxed the states that are stable or nearly so in a larger supercell, of 252 atoms whose images lie 14.5 Å apart, and corrected them likewise. That changed their energies by −0.11 eV at +1, −0.12 eV at 0 and −0.08 eV at −1. DD-RSH-CAM wasn't run in that cell, and its energies at those charges are given the same changes. Any other charge takes the change of the nearest one that was repeated without a trapped carrier. Where its own hole is spread and not trapped, that state takes the change of the one without it.", "As the Fermi level rises through the gap, the defect's charge goes from +1 to −1. (+1/−1) lies 1.46 eV above the valence-band top and 6.54 eV below the conduction-band bottom. It takes more than one electron at once, but there the charge 0 lies 0.05 eV higher, so near that a negative U isn't shown.", "Counting from the valence-band top, the study from r²SCAN's energies, in HSE06's gap of 6.4 eV, has (0/−1) at 0.79 eV. That puts (0/−1) 5.66 eV below HSE06's conduction-band bottom. That study's energy at a charge of 0 isn't plain r²SCAN's, whose self-interaction tends to spread a carrier. The trapped hole's energy is taken from its orbital, as calculated in the same structure without that carrier.", "At a charge of −1, it has 8 O at 2.32 to 2.46 Å, where Zr had 8 O at 2.15 to 2.26 Å. At a charge of +1, it has 8 O at 2.28 to 2.55 Å, where Zr had 8 O at 2.15 to 2.26 Å, and 2 O atoms have moved 0.8 Å off their sites, and two O have formed a bond of 1.43 Å.", "The defect's own relaxation in DD-RSH-CAM gained 0.15 eV at +1, 0.14 eV at 0 and 0.02 eV at −1. With self-interaction taken out, the study in r²SCAN traps a hole 0.79 eV from the valence-band top, at a charge of 0. Methods can differ by half an eV or more on such a carrier, even on one structure.", "The following capture's numbers are only for information, and aren't settled, since one of its two states isn't counted as stable. At a charge of 0 the defect can capture an electron from the conduction-band bottom, which frees 6.59 eV. The atoms then move, by 2.3 amu^½ Å in mass-weighted distance, and give 1.55 eV to phonons, so the emission peaks at 5.04 eV. Of that relaxation, 0.34 eV is the correction for the cell's size, mostly for the ions' polarisation beyond it. The motion and its forces are only those within the cell. By the forces that set off that motion, the phonons' mean energy is 75 meV, and so the Huang–Rhys factor is 21. That makes the band 0.80 eV wide at half its height in the cold, and 0.85 eV at 300 K. The two states' parabolas cross 4.1 eV up, which is the classical barrier to capture without light. Any error in DD-RSH-CAM's gap passes into these energies. This capture is at the level (0/−1), 1.41 eV above the valence-band top and 6.59 eV below the conduction-band bottom. That isn't among the levels above, since the state at a charge of 0 misses being stable by 0.05 eV where it comes nearest. In that state, with one unpaired electron and 82% of the atoms' spin on one O, it has 8 O at 2.30 to 2.61 Å, where Zr had 8 O at 2.15 to 2.26 Å.", "Where La has a partly filled d or f shell, its levels are less sure, since its starting structures and spins come from semilocal functionals, and a hybrid too can misplace such a shell.", "No starting structure put a second hole into the first one's distortion, so a state with two may lie lower than any here, which would deepen its level or add one.", "This La has no valence electron left to give once the defect's charge is −1, so at +1 the further holes are on the host's atoms."]}, "run_times": ["HSE06 single point, with a search for lower states, in our DFT code, 2 runs (96 atoms): 158 to 385 s each on 8 vCPUs (AMD EPYC).", "HSE06 relaxation, with a search for lower states, in our DFT code, 4 runs (96 atoms): 219 to 1,684 s each on 8 vCPUs (AMD EPYC, Intel Xeon).", "HSE06 band edges of the host in our DFT code (12 atoms): 14 s on 16 vCPUs (AMD EPYC).", "HSE06 relaxation of the host's own cell in our DFT code (12 atoms): 37 s on 8 vCPUs (Intel Xeon).", "HSE06 band edges of the host in our DFT code (12 atoms): 145 s on 8 vCPUs (Intel Xeon).", "DD-RSH-CAM single point, with a search for lower states, in our DFT code, 2 runs (96 atoms): 266 to 680 s each on 8 vCPUs (AMD EPYC).", "DD-RSH-CAM relaxation, with a search for lower states, in our DFT code, 4 runs (96 atoms): 500 to 3,290 s each on 8 vCPUs (AMD EPYC).", "DD-RSH-CAM band edges of the host in our DFT code (12 atoms): 18 s on 16 vCPUs (AMD EPYC).", "DD-RSH-CAM relaxation of the host's own cell in our DFT code (12 atoms): 68 s on 8 vCPUs (AMD EPYC).", "DD-RSH-CAM band edges of the host in our DFT code (12 atoms): 216 s on 8 vCPUs (Intel Xeon).", "HSE06 single point of a reference in our DFT code, 2 runs (2 to 4 atoms): 41 to 67 s each on 8 vCPUs (AMD EPYC).", "r²SCAN single point, with a search for lower states, in our DFT code, 3 runs (96 atoms): 43 to 114 s each on 8 vCPUs (AMD EPYC).", "r²SCAN single point of a reference in our DFT code, 2 runs (2 to 4 atoms): 5 to 8 s each on 8 vCPUs (AMD EPYC)."]}